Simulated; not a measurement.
{"formula": "KInBr3", "space_group": "P-3", "property": "point defect", "of": {"defect": "Br vacancy", "site": ["Br", "6g", 0.086, 0.3898, 0.1243]}, "method": {"name": "DD-RSH-CAM supercell at one k-point, with the atoms held where r²SCAN+rVV10 left them after a search in PBEsol, and corrected for its size", "program": "VASP 6.6.1, with our DFT code for the band gap and the permittivities, and pydefect 0.10.1 for the correction", "known_error": "Seven anion vacancies' levels were 0.2 eV from measured ones on average."}, "notes": ["Only the nearest neighbours are listed, so longer bonds may be left out.", "The remaining notes are on the crystal's structure and ground state.", "The gap of a halide in r²SCAN+rVV10 is typically 25 to 35% too narrow, by our tests."], "caution": "Some of these results are doubtful; see the notes after them.", "structure": {"cell": {"a": 8.469, "c": 10.733}, "sites": [["K", "2c", 0, 0, 0.2379], ["K", "2d", "1/3", "2/3", 0.3714], ["In", "2d", "1/3", "2/3", 0.7428], ["In", "2d", "1/3", "2/3", 0.997], ["Br", "6g", 0.086, 0.3898, 0.1243], ["Br", "6g", 0.0956, 0.3811, 0.6193]], "relaxed_in": "r²SCAN+rVV10", "starting_structure": "a calculated one from the Materials Project"}, "values": {"host_band_gap_eV": 4.67, "stable_charges": [1, -1], "transition_levels": [{"charges": "+1/-1", "above_valence_band_eV": 3.31, "below_conduction_band_eV": 1.36}]}, "ground_state": {"method": "r²SCAN+rVV10", "program": "our DFT code", "energy_above_hull_meV_per_atom": 0, "magnetic_order": "none"}, "notes_on_the_results": {"notes": ["Charges from +3 to −1 were calculated, in a supercell of 60 atoms whose images lie 13.7 Å apart. There, at one mean-value k-point, away from Γ, VASP relaxed nine defect structures with PBEsol, and then, with r²SCAN+rVV10, the best at each charge that the defect held. A relaxation stops, often at its first step in the second functional, once it is predicted to gain under 4 meV more in the first or 8 meV in the second, and that gain is counted. One that runs out of steps may have up to 50 meV left. The size correction (after Kumagai and Oba) uses a static permittivity of 6.9 to 7.7 by axis. Of two sites it is on the one that is lowest at a charge of +1, by 0.04 eV in PBEsol. Its other charges were started only there, and on another site its levels may differ.", "VASP then ran DD-RSH-CAM on three of the defect's structures and on the perfect cell, with the atoms held. Those are the states that were stable in r²SCAN or might become so, and the hybrid hasn't tested any other charge. The valence-band top is the perfect cell's highest level, moved by r²SCAN's step from its k-point to the true top, and the gap of 4.7 eV is DD-RSH-CAM's by our DFT code. DD-RSH-CAM's share of exact exchange falls from 100% at short range to 29% at long range, which is the inverse of the crystal's electronic permittivity, and is half way between at 0.4 Å.", "As the Fermi level rises through the gap, the defect's charge goes from +1 to −1. (+1/−1) lies 3.31 eV above the valence-band top and 1.36 eV below the conduction-band bottom. It takes more than one electron at once (negative U), and there the charge 0 lies 0.17 eV higher.", "Counting from the valence-band top, the study from r²SCAN+rVV10's energies, in HSE06's gap of 3.3 eV, has (+1/−1) at 2.34 eV. That puts (+1/−1) 0.98 eV below HSE06's conduction-band bottom.", "At a charge of +1, one In atom nearby moves 1.0 Å away from the site, and then has 3 Br at 2.56 to 2.69 Å and 1 In at 2.72 Å. At a charge of −1, one In atom nearby moves 1.0 Å towards the site, and then has 4 Br at 2.96 to 3.56 Å and 1 In at 3.03 Å."]}, "run_times": {"this_property": ["Our DFT code, r²SCAN DFPT permittivity and Born charges with their ground state (20 atoms, 24 k-points, further k-points of its own for the field's response): 21 s on 16 vCPUs (AMD EPYC).", "Our DFT code, RPA@r²SCAN dielectric matrix at one q-point with its ground state (20 atoms, 1 k-point, 2,781 empty bands, 100 eV screening cutoff): 73 s on 16 vCPUs (AMD EPYC).", "Our DFT code, DD-RSH-CAM single point (20 atoms, 18 k-points): 2.0 min on 32 vCPUs (Intel Xeon).", "Our DFT code, r²SCAN single point (20 atoms, 18 k-points): 10 s on 4 vCPUs (AMD EPYC).", "Our DFT code, r²SCAN single point (20 atoms, 72 k-points): 9 s on 16 vCPUs (AMD EPYC).", "Our DFT code, r²SCAN single point with band energies, 2 runs (20 atoms, 18 k-points): 9 s (bands at 14 k-points) and 15 s (bands at 37 k-points) on 16 vCPUs (AMD EPYC).", "Our DFT code, r²SCAN single point with band energies (20 atoms, 18 k-points, bands at 7 k-points): 14 s on 4 vCPUs (AMD EPYC).", "Our DFT code, HSE06 single point (20 atoms, 18 k-points): 53 s on 32 vCPUs (AMD EPYC).", "Our DFT code, r²SCAN single point with band energies (20 atoms, 36 k-points, bands at 4 k-points): 13 s on 4 vCPUs (AMD EPYC).", "Our DFT code, r²SCAN DFPT Γ-point phonons, permittivity and Born charges with their ground state (20 atoms, 24 k-points, further k-points of its own for the field's response): 55 s on 16 vCPUs (AMD EPYC).", "pydefect, finite-size charge corrections, 10 runs: 2 to 4 s each on 4 vCPUs, summing to 24 s.", "Its runs, timed or not, include those on the perfect crystal, and the semilocal search for the defect's structures."]}}